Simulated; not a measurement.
{"material": "amorphous SiO₂/largely crystalline HfO₂ with an oxide layer of 75% Zr and 25% Ta", "family": "dipole layers between amorphous silica and largely crystalline hafnia", "design": {"dopant": "Zr", "codopant": "Ta", "share": 25}, "added_cations_1e14_per_cm2": {"Ta": 1.81, "Zr": 5.44}, "method": "Learned potentials made this structure. NEP89 quenched the two films, and PET-MAD relaxed them, and then, with every mass set to 25 u, melted the middle of the stack at 5000 K, held it at 3200 K for 4.5 ps, cooled it to 1400 K in 9 ps and then to 100 K, and relaxed it. r²SCAN at 500 eV (PAW, Γ point, dipole correction) then relaxed it for up to 12 steps, towards 0.12 eV/Å. Atoms tagged 0 stayed where the potentials put them, and those tagged 2 moved as one body. The undoped stacks' and crystalline oxides' values were calculated beforehand in the DFT code, with the same PAW files. A threshold shift is the vacuum step of a blank, which is the same stack with a layer of HfO₂, less this stack's.", "check_against_measurements": "This method missed its check: for six elements, differences between mean shifts were 0.32 V off, where 0.25 was allowed and predicting no change gives 0.44. That supports a large change's direction, and not its size. The other quantities are unchecked. No measured shift was compared for Zr.", "limits": "There is no silicon channel, gate metal or fixed charge, and the layer was put at the interface by hand. The potentials have no explicit long-range electrostatics. PET-MAD's energies favour large dipoles more than r²SCAN's do, so it probably exaggerates differences between layers. The slab's free faces can set its gap. The melt's height is fixed by an assumed volume for each oxide, which the added thickness mostly repeats.", "note": "This is one small glass. Its step scatters from glass to glass by 0.6 to 1.2 V, depending on the layer, so only the mean of many is a prediction. A state's shares are as the DFT code divides it among the atoms, and another division would give other shares.", "zero_of_the_shifts": "The blank only adds HfO₂ to HfO₂, which should shift nothing, yet its vacuum step lies 0.26 ± 0.05 V from that of the stack with no layer, for an unknown cause. So the zero of these shifts is unsure by about that much, and those from the blank were mostly more negative than the measured ones. This layer's mean shift is negative from the blank and positive from the stack with no layer, so the calculation doesn't show which way it moves a threshold.", "threshold_shift_of_all_cells_V": {"mean": -0.126, "standard_error": 0.059, "cells": 127, "mean_from_the_stack_with_no_layer": 0.139}, "r2SCAN": {"vacuum_step_hafnia_less_silica_eV": -1.76, "slab_gap_eV": 3.628, "highest_filled_state_shares": {"O": 0.94, "Si": 0.0, "Hf": 0.06, "Zr": 0.0, "Ta": 0.0}, "lowest_empty_state_shares": {"O": 0.35, "Si": 0.0, "Hf": 0.11, "Zr": 0.17, "Ta": 0.37}, "threshold_shift_V": 0.134, "largest_force_left_eV_per_angstrom": 0.063, "dopants": {"Ta": {"effective_coordination_number": 4.78, "oxygen_bond_angstrom": 1.924, "share_of_its_oxygens_on_Si": 0.0, "share_of_its_oxygens_on_Hf": 0.6}, "Zr": {"effective_coordination_number": 5.39, "oxygen_bond_angstrom": 2.086, "share_of_its_oxygens_on_Si": 0.3, "share_of_its_oxygens_on_Hf": 0.56}}, "Si_O_Si_bridges": 43, "oxygens_on_one_Si": 10, "O_O_bonds": 0}, "structure_from_the_learned_potentials": {"cell_angstrom": [10.5, 10.5, 30.0], "elements": "O Si O O O O O O O O O O O Si Si Si O O Si Si O O O O Si Si O Si Si O Si O Si O O O O Si O Si Si O O O Si O O O O O Si O O O O O O O Si O Si O Si O O Si Si Si Si O O O O Hf O O O Hf O O O Hf O O Hf O O Hf Hf O O Hf O O O O Hf O O O O Hf Hf O Hf O Hf Hf O Hf O O O Hf O O Hf O O Hf O O O Hf Hf O Hf O O O O Hf Hf O O Hf O O O O O Hf O O O O Zr O Zr O Zr O O O O O O O Ta O O O O Zr Zr Ta O O Zr", "tags": "1001100011101111001100100000111001101100011111010110100111100001110011001211212221112211222111111221212222212112122211212211211122122112211122211111111111111111111111111", "positions_angstrom": [[9.229, 8.254, 13.073], [8.002, 7.991, 6.365], [7.133, 3.147, 7.736], [7.937, 6.575, 9.802], [0.543, 4.332, 9.888], [8.863, 3.274, 5.828], [6.727, 7.056, 5.978], [1.797, 2.548, 8.815], [1.049, 8.718, 11.962], [3.048, 7.179, 12.86], [6.473, 8.975, 13.27], [3.029, 1.208, 6.901], [1.899, 0.997, 13.194], [3.785, 3.866, 12.073], [0.466, 1.39, 12.455], [5.55, 10.009, 12.449], [7.755, 9.486, 5.703], [6.931, 1.698, 5.479], [6.438, 4.968, 12.242], [2.415, 8.779, 16.331], [6.109, 5.636, 8.111], [7.339, 0.576, 7.839], [4.043, 0.895, 15.246], [2.779, 5.827, 8.716], [5.842, 5.8, 6.524], [6.678, 1.872, 8.606], [9.803, 2.257, 8.284], [6.895, 0.259, 6.28], [4.524, 8.911, 9.807], [1.471, 6.46, 10.888], [2.231, 7.708, 11.577], [10.271, 7.116, 8.496], [10.006, 3.238, 6.965], [4.874, 4.934, 12.84], [7.133, 4.195, 16.952], [5.298, 10.439, 6.283], [6.03, 5.251, 10.697], [6.25, 2.21, 11.651], [10.113, 4.796, 7.411], [2.876, 5.554, 7.117], [8.895, 7.682, 9.154], [6.929, 2.015, 10.183], [7.009, 3.454, 12.349], [3.148, 8.455, 10.488], [9.99, 9.07, 11.85], [10.42, 2.638, 13.302], [8.03, 8.326, 7.949], [3.115, 4.376, 10.717], [1.516, 6.285, 6.532], [4.082, 4.019, 17.35], [3.038, 0.21, 14.121], [4.183, 9.732, 8.448], [4.652, 2.571, 11.652], [0.881, 2.665, 6.316], [4.234, 6.1, 6.393], [9.341, 8.695, 10.39], [2.469, 7.15, 15.98], [6.382, 0.902, 12.556], [1.936, 5.211, 10.0], [3.01, 3.944, 6.923], [10.464, 6.344, 7.072], [6.355, 4.455, 5.708], [4.367, 0.51, 7.486], [2.701, 3.936, 13.246], [2.193, 9.565, 14.919], [6.358, 6.303, 9.534], [2.219, 2.569, 7.235], [7.271, 3.165, 6.123], [0.391, 2.726, 9.537], [5.435, 7.611, 9.535], [9.401, 7.14, 6.066], [5.075, 1.674, 8.389], [7.344, 10.013, 20.966], [9.096, 10.086, 24.093], [5.315, 1.659, 18.642], [0.21, 2.018, 20.838], [5.596, 8.622, 22.7], [9.167, 5.97, 20.353], [2.096, 0.845, 22.513], [2.097, 3.371, 22.702], [7.347, 0.879, 24.469], [9.228, 6.292, 13.869], [7.217, 1.534, 16.963], [6.518, 9.321, 16.093], [7.345, 7.504, 22.99], [3.845, 6.13, 24.461], [2.214, 4.486, 15.59], [0.33, 3.201, 19.188], [2.097, 10.088, 24.095], [3.847, 8.938, 24.521], [9.094, 0.84, 22.51], [5.641, 0.33, 20.365], [4.501, 6.341, 18.422], [10.379, 2.195, 16.103], [0.259, 4.771, 17.305], [0.591, 9.981, 20.267], [7.274, 2.818, 18.659], [3.847, 0.88, 24.465], [2.097, 8.62, 22.702], [7.293, 6.733, 20.692], [5.597, 6.096, 22.508], [2.122, 5.893, 20.475], [3.846, 2.255, 22.994], [9.096, 3.366, 22.705], [5.596, 4.839, 24.09], [7.343, 3.69, 24.52], [3.845, 7.506, 22.992], [8.783, 5.478, 17.052], [7.345, 8.938, 24.516], [7.604, 8.598, 17.812], [3.936, 1.945, 20.915], [0.348, 3.687, 24.52], [9.237, 1.738, 18.594], [5.597, 10.089, 24.093], [9.098, 8.617, 22.702], [0.344, 6.128, 24.47], [9.018, 0.465, 20.407], [3.77, 7.204, 20.908], [9.1, 6.089, 22.509], [2.262, 0.594, 20.447], [2.091, 6.094, 22.511], [3.847, 3.689, 24.519], [2.096, 1.932, 18.95], [0.335, 8.437, 18.981], [0.346, 7.5, 22.995], [8.755, 4.363, 19.011], [5.336, 6.053, 20.344], [7.382, 2.003, 20.547], [0.347, 8.937, 24.521], [7.346, 6.131, 24.461], [9.016, 9.651, 16.632], [2.096, 4.838, 24.093], [7.345, 2.252, 22.995], [0.27, 7.268, 20.831], [0.294, 4.712, 20.568], [0.347, 2.252, 22.994], [5.596, 3.372, 22.699], [5.906, 4.268, 19.279], [4.82, 5.827, 15.5], [2.146, 4.356, 19.03], [5.599, 0.846, 22.513], [9.096, 4.837, 24.093], [0.344, 0.877, 24.465], [0.604, 5.68, 13.837], [8.428, 0.611, 14.642], [9.934, 0.118, 12.325], [5.182, 0.185, 16.863], [1.191, 9.102, 17.338], [2.276, 5.491, 17.314], [6.995, 6.649, 17.565], [0.444, 3.792, 14.824], [3.85, 4.682, 20.746], [0.45, 1.85, 10.873], [8.972, 9.373, 19.117], [9.36, 6.97, 18.499], [1.756, 6.914, 18.764], [5.403, 9.782, 10.847], [3.831, 9.964, 20.264], [5.511, 5.318, 17.147], [6.163, 9.69, 18.604], [9.113, 4.684, 15.171], [7.514, 5.916, 12.909], [4.045, 10.059, 13.025], [3.907, 3.212, 19.301], [7.931, 9.167, 14.594], [8.95, 1.029, 16.381], [8.636, 7.244, 15.527], [3.775, 9.342, 17.028], [3.15, 5.754, 14.224]]}, "structure_after_r2SCAN": {"cell_angstrom": [10.5, 10.5, 30.0], "elements": "O Si O O O O O O O O O O O Si Si Si O O Si Si O O O O Si Si O Si Si O Si O Si O O O O Si O Si Si O O O Si O O O O O Si O O O O O O O Si O Si O Si O O Si Si Si Si O O O O Hf O O O Hf O O O Hf O O Hf O O Hf Hf O O Hf O O O O Hf O O O O Hf Hf O Hf O Hf Hf O Hf O O O Hf O O Hf O O Hf O O O Hf Hf O Hf O O O O Hf Hf O O Hf O O O O O Hf O O O O Zr O Zr O Zr O O O O O O O Ta O O O O Zr Zr Ta O O Zr", "tags": "1001100011101111001100100000111001101100011111010110100111100001110011001211212221112211222111111221212222212112122211212211211122122112211122211111111111111111111111111", "positions_angstrom": [[9.034, 8.335, 13.094], [8.002, 7.991, 6.365], [7.133, 3.147, 7.736], [7.934, 6.555, 9.78], [0.515, 4.366, 9.831], [8.863, 3.274, 5.828], [6.727, 7.056, 5.978], [1.797, 2.548, 8.815], [0.894, 8.79, 11.898], [2.739, 7.167, 12.864], [6.171, 8.935, 13.249], [3.029, 1.208, 6.901], [1.664, 1.029, 13.057], [3.736, 3.893, 12.069], [0.208, 1.442, 12.45], [5.315, 10.052, 12.45], [7.755, 9.486, 5.703], [6.931, 1.698, 5.479], [6.321, 4.93, 12.132], [1.809, 8.8, 16.195], [6.109, 5.636, 8.111], [7.339, 0.576, 7.839], [3.547, 0.934, 15.209], [2.779, 5.827, 8.716], [5.842, 5.8, 6.524], [6.678, 1.872, 8.606], [9.803, 2.257, 8.284], [6.895, 0.259, 6.28], [4.468, 8.9, 9.806], [1.341, 6.509, 10.806], [2.069, 7.756, 11.526], [10.271, 7.116, 8.496], [10.006, 3.238, 6.965], [4.829, 4.917, 12.78], [6.276, 4.184, 16.83], [5.298, 10.439, 6.283], [5.964, 5.17, 10.577], [6.165, 2.195, 11.642], [10.113, 4.796, 7.411], [2.876, 5.554, 7.117], [8.895, 7.682, 9.154], [6.892, 1.957, 10.199], [6.954, 3.443, 12.31], [3.084, 8.436, 10.478], [9.822, 9.116, 11.857], [10.11, 2.529, 13.477], [8.03, 8.326, 7.949], [3.038, 4.43, 10.737], [1.516, 6.285, 6.532], [3.231, 4.056, 17.313], [2.679, 0.201, 14.026], [4.183, 9.732, 8.448], [4.573, 2.579, 11.602], [0.881, 2.665, 6.316], [4.234, 6.1, 6.393], [9.235, 8.711, 10.388], [1.712, 7.169, 15.878], [6.216, 0.904, 12.607], [1.891, 5.25, 9.977], [3.01, 3.944, 6.923], [10.464, 6.344, 7.072], [6.355, 4.455, 5.708], [4.367, 0.51, 7.486], [2.595, 3.908, 13.197], [1.748, 9.568, 14.75], [6.349, 6.307, 9.525], [2.219, 2.569, 7.235], [7.271, 3.165, 6.123], [0.371, 2.763, 9.519], [5.44, 7.632, 9.582], [9.401, 7.14, 6.066], [5.075, 1.674, 8.389], [6.324, 10.019, 20.998], [8.121, 10.071, 23.994], [4.453, 1.671, 18.496], [-0.675, 1.986, 20.774], [4.62, 8.607, 22.601], [8.272, 6.005, 20.218], [1.12, 0.83, 22.414], [1.121, 3.356, 22.602], [6.371, 0.864, 24.37], [8.876, 6.367, 13.785], [6.516, 1.533, 16.88], [6.081, 9.408, 16.086], [6.37, 7.489, 22.89], [2.869, 6.115, 24.362], [1.498, 4.364, 15.554], [-0.596, 3.128, 19.142], [1.121, 10.072, 23.995], [2.872, 8.923, 24.422], [8.119, 0.825, 22.411], [4.689, 0.358, 20.287], [3.671, 6.386, 18.326], [9.588, 2.369, 16.552], [-0.543, 5.057, 16.957], [-0.294, 9.979, 19.994], [6.378, 2.843, 18.595], [2.871, 0.865, 24.365], [1.121, 8.605, 22.603], [6.35, 6.699, 20.524], [4.621, 6.081, 22.409], [1.144, 5.904, 20.355], [2.87, 2.24, 22.895], [8.12, 3.35, 22.606], [4.621, 4.824, 23.991], [6.368, 3.675, 24.42], [2.869, 7.491, 22.892], [7.939, 5.505, 16.848], [6.37, 8.923, 24.417], [6.782, 8.535, 17.898], [3.012, 1.933, 20.805], [-0.628, 3.672, 24.42], [8.309, 1.6, 18.691], [4.622, 10.074, 23.994], [8.122, 8.602, 22.602], [-0.632, 6.113, 24.37], [8.03, 0.344, 20.401], [2.797, 7.17, 20.811], [8.124, 6.074, 22.41], [1.343, 0.562, 20.356], [1.115, 6.079, 22.412], [2.871, 3.674, 24.42], [1.191, 1.914, 18.866], [-0.569, 8.497, 18.671], [-0.63, 7.485, 22.896], [7.959, 4.312, 18.814], [4.382, 6.03, 20.245], [6.416, 1.993, 20.48], [-0.629, 8.922, 24.422], [6.37, 6.116, 24.362], [8.481, 9.62, 17.097], [1.12, 4.823, 23.994], [6.369, 2.237, 22.896], [-0.668, 7.263, 20.704], [-0.655, 4.69, 20.479], [-0.629, 2.237, 22.894], [4.62, 3.357, 22.6], [5.057, 4.28, 19.208], [3.998, 5.79, 15.42], [1.156, 4.358, 18.869], [4.623, 0.831, 22.413], [8.121, 4.822, 23.994], [-0.632, 0.862, 24.366], [0.17, 5.573, 13.765], [8.203, 0.492, 14.83], [9.696, 0.172, 12.26], [4.563, 0.196, 16.801], [0.57, 9.182, 17.164], [1.459, 5.565, 17.195], [6.161, 6.673, 17.318], [-0.319, 3.754, 15.024], [2.876, 4.658, 20.571], [0.28, 1.995, 10.913], [7.986, 9.083, 19.42], [8.474, 6.946, 18.333], [0.826, 6.957, 18.651], [5.25, 9.845, 10.854], [2.91, 9.948, 20.156], [4.682, 5.318, 17.053], [5.361, 9.713, 18.581], [8.374, 4.735, 14.964], [7.34, 6.023, 12.66], [3.812, 10.092, 13.029], [2.929, 3.183, 19.157], [7.522, 9.129, 14.626], [8.3, 0.978, 16.629], [8.131, 7.285, 15.446], [3.199, 9.281, 16.888], [2.369, 5.676, 14.114]]}, "run_times": ["melt and quench of 2 cells with the learned potential PET-MAD, 64 runs (169 atoms): 3,575 to 5,745 s each on 4 vCPUs (AMD EPYC).", "r²SCAN relaxation, 128 runs (169 atoms): 101 to 1,097 s each on 16 vCPUs (AMD EPYC, Intel Xeon).", "HSE06 single point, 4 runs (169 atoms): 649 to 826 s each on 16 vCPUs (AMD EPYC, Intel Xeon)."]}